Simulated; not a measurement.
{"formula": "SrNiCuGa", "space_group": "R3m", "property": "plasma frequency and Fermi velocity", "method": {"name": "r²SCAN", "program": "The DFT code and BoltzTraP2 26.3.1", "known_error": "In our tests on 28 metals, its plasma frequencies missed the measured ones by 13% in the median and were mostly too high, most of all in the magnets Fe and FeSn, at 1.7 and 2.6 times the measured."}, "notes": ["BoltzTraP2 interpolated the bands from 264 irreducible k-points. The sums over the Fermi surface are at 300 K, without spin–orbit coupling. The plasma frequency is Drude's, unscreened. All electrons are taken to have one mean free path λ, which isn't calculated. Correlations that make electrons heavier are left out."], "values": {"plasma_frequency_eV": 5.52, "rms_fermi_velocity_1e5_m_per_s": 6.9, "resistivity_times_mean_free_path_1e-16_ohm_m2": 12.0, "lowest_plasma_frequency_eV": 2.7, "highest_plasma_frequency_eV": 6.49, "resistivity_times_mean_free_path_along_best_axis_1e-16_ohm_m2": 8.96, "resistivity_times_mean_free_path_along_worst_axis_1e-16_ohm_m2": 36.2}, "structure": {"cell": {"a": 4.188, "c": 15.805}, "sites": [["Sr", "3a", 0, 0, 0], ["Ni", "3a", 0, 0, 0.1865], ["Cu", "3a", 0, 0, 0.8129], ["Ga", "3a", 0, 0, 0.5076]], "relaxed_in": "r²SCAN", "starting_structure": "a calculated one from the Open Quantum Materials Database"}, "ground_state": {"method": "r²SCAN", "program": "dft", "energy_above_hull_meV_per_atom": 4, "magnetic_order": "none"}, "notes_on_the_results": {"notes": ["The plasma frequency is 6.49 eV in the ab plane and 2.70 along c, with a root mean square of 5.52. On their own k-mesh, these sums have 0.49 states per eV and atom at the Fermi level.", "The resistivity times λ is 8.96 × 10⁻¹⁶ Ω m² in the ab plane and 36.2 along c, with a harmonic mean of 12.0."]}, "run_times": {"this_property": ["r²SCAN single point with band energies, 3 runs (4 atoms, 675 k-points): from 16 s (bands at 133 k-points) to 29 s (bands at 320 k-points) on 4 vCPUs (AMD EPYC), summing to 66 s.", "BoltzTraP2, band interpolation and Boltzmann transport, 2 runs (4 atoms, 3 bands): 11 s (133 irreducible k-points) and 11 s (264 irreducible k-points) on 4 vCPUs (AMD EPYC).", "Together these used 5.9 vCPU-minutes."]}}